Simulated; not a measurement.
{"formula": "SnO", "space_group": "P4/nmm", "property": "dilute substitutional solute", "of": {"solute": "Rh"}, "method": {"name": "r²SCAN+rVV10 supercell, relaxed in a fixed cell and corrected for its strain", "program": "dft", "known_error": "In pure non-magnetic metals, plain r²SCAN missed 22 measured heats of solution by 0.13 eV on average and up to 0.5, 32 changes of volume by 0.6 Å³ and up to 3.8, with transition metals' the worst, and 18 bindings with a vacancy by 0.07 eV and up to 0.2, and all three heats at saturation were 0.3 to 0.7 eV too high; no compound was checked."}, "notes": ["One atom of Rh took the place of one of Sn or O in a supercell of 64 atoms that repeats every 10.7 Å, and the atoms were relaxed in the fixed cell. Each of two unlike sites was calculated.", "No site between the atoms was calculated. Each relaxation kept its starting symmetry, so a lower form with less would have been missed. Zero-point motion and the entropy of vibrations are left out.", "The values leave out spin–orbit coupling."], "caution": "Some of these results are doubtful; see the notes after them.", "structure": {"origin_choice": 2, "cell": {"a": 3.794, "c": 4.767}, "sites": [["Sn", "2c", 0.25, 0.25, 0.2403], ["O", "2a", 0.75, 0.25, 0]], "relaxed_in": "r²SCAN+rVV10", "starting_structure": "a measured one from the Crystallography Open Database"}, "values": {"replaces": "Sn", "heat_of_solution_from_its_element_eV": 2.92, "chemical_potential_of_the_replaced_atom_for_that_heat_from_its_element_eV": 0.0, "heat_of_solution_at_saturation_eV": 4.24, "change_of_volume_Å3_per_solute_atom": -2.6, "strongest_binding_with_a_neighbouring_vacancy_eV": null}, "ground_state": {"method": "r²SCAN+rVV10", "program": "dft", "energy_above_hull_meV_per_atom": 39, "magnetic_order": "none"}, "notes_on_the_results": {"notes": ["With a vacancy of Sn at 3.65 Å, a check fails. The electrons or holes that it frees crowd the bands of so small a supercell, which can make its energy far too high. So any figure below for the binding energy is only as calculated, and doesn't count as a value.", "Its heat of solution on Sn is 2.92 eV, counted from fcc Rh (space group Fm-3m). That is for the growth of the host that favours the solute most, with a chemical potential, counted from the element at 0 K, of 0.00 eV for Sn, in equilibrium with solid SnO₂ from the Materials Project. It would be 3.44 eV on O, in the growth that favours each. At saturation the heat on Sn is 4.24 eV, with chemical potentials, counted from the elements at 0 K, of −1.32 eV for Rh and 0.00 eV for Sn, in equilibrium with solid SnO₂ from the Materials Project and solid RhSn₂ from the Materials Project. The higher that is, the less dissolves. The host lies 39 meV per atom above its competing phases, which set the chemical potentials. Its own atoms' are on average that much higher, and one element's may be several times that, which would shift the heats.", "Relaxing moves the nearest atoms: 4 O by 0.10 Å outwards on average. By the cell's stress and the host's bulk modulus, each atom of Rh would shrink the crystal by 2.6 Å³, or 15% of a mean atom's volume. The Rh has next to no moment.", "Its binding energy with a vacancy of O at 2.22 Å is 1.47 eV, so they attract. There the Rh, which is on Sn, moves 0.94 Å towards the empty site, which is 43% of the way. With other neighbours it is −0.11 eV for Sn at 3.79 Å, −0.11 eV for Sn at 3.53 Å and −0.15 eV for Sn at 3.65 Å. Each is counted from the solute and the vacancy in cells of their own, with every cell corrected for its strain. With the vacancy of O at 2.22 Å, the Rh has gone 43% of the way to that site, and the pair might part more easily by leaving it there. A lone vacancy takes 1.37 eV on O and 1.63 eV on Sn, in the growth for which the heat of solution is given.", "Only the neutral solute was calculated. The host's bands only touch or overlap slightly, so the real crystal may have a gap, and a charged solute may then cost less.", "The remaining notes are on the crystal's structure and ground state.", "Only estimates put some other structures of this formula higher, so one may still be lower. They rest partly on a stored DFT result in the DFT code's r²SCAN+rVV10, and partly on structures that a learned potential relaxed, and DFT didn't.", "The ground state's bands, in r²SCAN+rVV10, touch or overlap only slightly, and that functional can close a real gap."]}, "run_times": {"this_property": ["Choice of a supercell: 3 s on 16 vCPUs (AMD EPYC).", "r²SCAN+rVV10 single point, 3 runs (4 atoms, 576 k-points): 5 s each on 4 vCPUs, summing to 15 s.", "r²SCAN+rVV10 single point, 16 runs: from 34 s (63 atoms, 16 k-points, spin-polarised) to 3.9 min (63 atoms, 36 k-points, spin-polarised) on 16 vCPUs (AMD EPYC), summing to 20 min.", "r²SCAN+rVV10 relaxation in a fixed cell, 19 runs (16 k-points): from 28 s (64 atoms, 4 steps) to 2.3 min (63 atoms, spin-polarised, 5 steps) on 16 vCPUs (AMD EPYC), summing to 21 min.", "Together these used 11 vCPU-hours.", "Its runs, timed or not, include those on the perfect crystal, but not any shared ones behind its elements' energies and its competing phases."]}}